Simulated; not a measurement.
{"material": "amorphous Ga₀.₈Sr₀.₂O₁.₄ on 4H-SiC", "family": "amorphous insulators on GaN and silicon carbide", "design": {"channel": "4H-SiC", "host": "Ga", "guest": "Sr", "share": 0.2, "nitrogen": 0}, "what": "one cell of amorphous Ga₀.₈Sr₀.₂O₁.₄", "formula": "Ga40Sr10O70", "method": "Quenched from the melt with the learned potential PET-MAD, which also gave the vibrations, and relaxed with its cell in r²SCAN (our DFT code). The gap with vibrations is from one snapshot, so its difference from the gap at rest is noisy. A gap is at Γ. It passes over one filled level for every 20 anions, and up to as many empty ones that are spread over fewer than ten atoms. The optical permittivity is from r²SCAN in VASP.", "check_against_measurements": {"summary": "Barriers for holes were compared with 18 photoemission values from three groups, mostly of simple oxides on GaN. A change of insulator within one group's values was 0.63 eV off, against 1.03 eV for predicting no change, but among the metal oxides alone it was hardly better than predicting no change. Barriers for electrons failed the same check (1.6 eV off, no better than no change), and oxynitrides, the interface's own dipole and the other properties are unchecked.", "properties": {"barrier for holes": {"bar": "missed, with an error in a change of 0.63 eV, where 0.5 was allowed and predicting no change gives 1.03", "least_change_taken_as_resolved": "0.65 eV"}}, "failed": {"barrier for electrons": "an error in a change of 1.63 eV, against a bar of 0.50 and 1.60 for predicting no change"}}, "known_limit": "Against 12 measured cases on GaN and SiC, ten of this method's conduction edges were within about 0.8 eV, as often high as low. MgO's was about 3 eV too low, and that of an oxide of Al and Ti 1.5 eV too high. So a change in the barrier for electrons between insulators was no better than predicting none.", "caveats": ["By our own rule, a cell is partly crystallised if its cations' strongest Bragg peak is over half a perfect crystal's. Glassy ones have 0.15 to 0.4 of it, and some lie between.", "The hybrid's gaps of these glasses can miss those of real films by about 2 eV either way. Silica's is 9.9 eV against a measured 8.9 (Afanas'ev and Stesmans, 2000), and MgO's barriers on GaN are 2.3 eV for holes and 0.1 for electrons, against a measured 1.2 and 2.8 (Supardan and colleagues, 2019)."], "quench_ps": 13.8, "partly_crystallised": false, "density_g_cm3": 4.726, "optical_permittivity_zz": 3.198, "gap_ev": {"r2scan": 2.969, "hse06": 4.095, "dielectric_dependent_pbe0": 5.447, "dielectric_dependent_pbe0_with_vibrations": 5.106}, "cations": {"Ga": {"anions_around": 4.325, "median_bond_angstrom": 1.876}, "Sr": {"anions_around": 6.2, "median_bond_angstrom": 2.539}}, "largest_force_left_ev_angstrom": 0.03, "structure_from_learned_potential": {"lattice_angstrom": [[12.053, 0.0, 0.0], [0.0, 12.053, 0.0], [0.0, 0.0, 12.053]], "sites_fractional": [["O", 0.8021, 0.4142, 0.148], ["O", 0.4723, 0.0111, 0.7414], ["Sr", 0.3782, 0.4921, 0.3764], ["O", 0.8183, 0.1131, 0.7144], ["O", 0.886, 0.6312, 0.8033], ["Ga", 0.4999, 0.6863, 0.5348], ["Ga", 0.0225, 0.9291, 0.6922], ["O", 0.5948, 0.0177, 0.1958], ["O", 0.9075, 0.3118, 0.7467], ["Sr", 0.0628, 0.2067, 0.4634], ["O", 0.8847, 0.2533, 0.9742], ["O", 0.6425, 0.3955, 0.9345], ["Ga", 0.3443, 0.5465, 0.6693], ["O", 0.3325, 0.4516, 0.06], ["Ga", 0.0231, 0.2118, 0.737], ["O", 0.4068, 0.8571, 0.1764], ["Ga", 0.7569, 0.2868, 0.3942], ["O", 0.5781, 0.8401, 0.9897], ["O", 0.493, 0.7741, 0.657], ["Ga", 0.8953, 0.1112, 0.0207], ["Ga", 0.135, 0.4745, 0.3326], ["Sr", 0.7423, 0.7474, 0.6887], ["Ga", 0.787, 0.9912, 0.8059], ["Ga", 0.4316, 0.9047, 0.6345], ["Ga", 0.4561, 0.752, 0.2862], ["O", 0.4042, 0.7485, 0.4286], ["O", 0.8391, 0.0861, 0.1617], ["O", 0.0143, 0.841, 0.3254], ["Ga", 0.873, 0.6128, 0.9552], ["O", 0.2454, 0.3738, 0.2675], ["Sr", 0.9877, 0.8711, 0.9614], ["O", 0.6441, 0.6398, 0.8261], ["O", 0.7403, 0.437, 0.7188], ["Ga", 0.6842, 0.4713, 0.2338], ["O", 0.2077, 0.6044, 0.3247], ["Ga", 0.6956, 0.7089, 0.3778], ["Sr", 0.9086, 0.6881, 0.2221], ["O", 0.7965, 0.25, 0.5387], ["O", 0.5992, 0.794, 0.2938], ["O", 0.2571, 0.1669, 0.4955], ["Ga", 0.5366, 0.1082, 0.6384], ["Ga", 0.6295, 0.6972, 0.9667], ["Ga", 0.3689, 0.701, 0.9042], ["Ga", 0.6902, 0.131, 0.1774], ["O", 0.2509, 0.2144, 0.0391], ["Ga", 0.9404, 0.3774, 0.2077], ["O", 0.6217, 0.2241, 0.7172], ["O", 0.9039, 0.2762, 0.3239], ["O", 0.3095, 0.6001, 0.8098], ["O", 0.2827, 0.4028, 0.6625], ["Ga", 0.261, 0.9384, 0.7971], ["O", 0.3798, 0.8474, 0.8541], ["Ga", 0.305, 0.3187, 0.1429], ["Ga", 0.2732, 0.8257, 0.1129], ["Ga", 0.9299, 0.8818, 0.4462], ["O", 0.1533, 0.9, 0.1456], ["O", 0.475, 0.0235, 0.9856], ["O", 0.6718, 0.2368, 0.0732], ["O", 0.727, 0.147, 0.3303], ["O", 0.5613, 0.4462, 0.1386], ["Ga", 0.8945, 0.1141, 0.3017], ["Ga", 0.8896, 0.4758, 0.7582], ["O", 0.0043, 0.5077, 0.6643], ["Ga", 0.1303, 0.4512, 0.6038], ["O", 0.0014, 0.5063, 0.2634], ["O", 0.8742, 0.4559, 0.9292], ["O", 0.8927, 0.8869, 0.7616], ["O", 0.1228, 0.2839, 0.6449], ["O", 0.0917, 0.2478, 0.8721], ["O", 0.1232, 0.8704, 0.8018], ["Ga", 0.1476, 0.1349, 0.9588], ["O", 0.6537, 0.049, 0.5613], ["O", 0.2259, 0.941, 0.3899], ["O", 0.7426, 0.6014, 0.2838], ["Ga", 0.2755, 0.2554, 0.6159], ["Ga", 0.4979, 0.2976, 0.7662], ["O", 0.4381, 0.2384, 0.1227], ["O", 0.0444, 0.087, 0.2957], ["Ga", 0.5272, 0.9281, 0.8632], ["O", 0.888, 0.0382, 0.4527], ["O", 0.7955, 0.8207, 0.4145], ["O", 0.2621, 0.7136, 0.0175], ["O", 0.7568, 0.6664, 0.0388], ["Sr", 0.1901, 0.7472, 0.4658], ["Ga", 0.1137, 0.9531, 0.2848], ["Ga", 0.2932, 0.0212, 0.497], ["O", 0.6618, 0.908, 0.7908], ["Ga", 0.385, 0.1459, 0.9875], ["Ga", 0.6263, 0.4917, 0.8104], ["Ga", 0.7726, 0.3525, 0.0067], ["Ga", 0.009, 0.3621, 0.9533], ["O", 0.9874, 0.6784, 0.0332], ["O", 0.4413, 0.5496, 0.5563], ["O", 0.4523, 0.2632, 0.9098], ["Sr", 0.1432, 0.5544, 0.092], ["Ga", 0.7962, 0.0946, 0.5639], ["O", 0.2656, 0.0652, 0.8863], ["O", 0.2056, 0.5949, 0.6068], ["Ga", 0.5444, 0.3186, 0.0401], ["O", 0.2777, 0.9323, 0.6377], ["O", 0.4346, 0.6142, 0.232], ["O", 0.046, 0.3549, 0.1023], ["O", 0.4171, 0.2157, 0.662], ["O", 0.0199, 0.8465, 0.5635], ["Ga", 0.4479, 0.5438, 0.1014], ["Sr", 0.2745, 0.3937, 0.8725], ["O", 0.4476, 0.0072, 0.5161], ["O", 0.8197, 0.0023, 0.9517], ["O", 0.6563, 0.3863, 0.3555], ["Ga", 0.5246, 0.9307, 0.0998], ["O", 0.4848, 0.6353, 0.9857], ["O", 0.4865, 0.447, 0.7679], ["Ga", 0.7655, 0.2795, 0.6946], ["Sr", 0.0976, 0.6459, 0.7799], ["Sr", 0.6184, 0.9686, 0.3878], ["O", 0.1252, 0.3996, 0.4611], ["O", 0.0366, 0.0563, 0.0132], ["O", 0.0478, 0.0773, 0.6717], ["O", 0.1015, 0.4783, 0.9077], ["O", 0.6481, 0.673, 0.5145]]}, "structure_after_r2scan": {"lattice_angstrom": [[12.136, 0.067, -0.265], [0.067, 11.62, 0.308], [-0.265, 0.308, 11.936]], "sites_fractional": [["O", 0.8113, 0.4065, 0.1493], ["O", 0.477, 0.0381, 0.7393], ["Sr", 0.4939, 0.4416, 0.4409], ["O", 0.801, 0.1363, 0.7361], ["O", 0.8779, 0.6466, 0.7983], ["Ga", 0.4923, 0.6974, 0.5314], ["Ga", 0.0155, 0.9423, 0.6874], ["O", 0.5751, 0.0099, 0.2019], ["O", 0.906, 0.3328, 0.7452], ["Sr", 0.0397, 0.1904, 0.4702], ["O", 0.8789, 0.2396, 0.9721], ["O", 0.6427, 0.3936, 0.9204], ["Ga", 0.3385, 0.547, 0.6842], ["O", 0.3308, 0.4583, 0.0661], ["Ga", 0.0219, 0.2338, 0.7283], ["O", 0.4039, 0.8219, 0.1751], ["Ga", 0.7618, 0.2693, 0.3936], ["O", 0.5811, 0.8442, 0.0001], ["O", 0.5272, 0.799, 0.6368], ["Ga", 0.905, 0.0933, 0.0303], ["Ga", 0.1896, 0.4759, 0.3176], ["Sr", 0.7284, 0.7621, 0.6849], ["Ga", 0.7892, 0.9973, 0.8147], ["Ga", 0.4398, 0.9223, 0.6436], ["Ga", 0.4809, 0.7326, 0.2897], ["O", 0.4236, 0.7879, 0.4161], ["O", 0.8281, 0.0573, 0.1591], ["O", 0.9936, 0.8247, 0.3433], ["Ga", 0.8605, 0.6169, 0.9524], ["O", 0.2851, 0.3613, 0.2797], ["Sr", 0.0527, 0.8632, 0.9967], ["O", 0.6398, 0.6503, 0.8357], ["O", 0.7347, 0.4556, 0.703], ["Ga", 0.6942, 0.4651, 0.2272], ["O", 0.2217, 0.6329, 0.2682], ["Ga", 0.7056, 0.6805, 0.3956], ["Sr", 0.9125, 0.6766, 0.2216], ["O", 0.8066, 0.2422, 0.5417], ["O", 0.623, 0.7796, 0.2974], ["O", 0.2305, 0.1704, 0.5002], ["Ga", 0.537, 0.1342, 0.6182], ["Ga", 0.6226, 0.6947, 0.9788], ["Ga", 0.3572, 0.7059, 0.9212], ["Ga", 0.6809, 0.1133, 0.173], ["O", 0.2548, 0.224, 0.0368], ["Ga", 0.9547, 0.3679, 0.2087], ["O", 0.6062, 0.254, 0.6998], ["O", 0.9019, 0.2636, 0.3219], ["O", 0.3032, 0.605, 0.8213], ["O", 0.3106, 0.3831, 0.6939], ["Ga", 0.2604, 0.9448, 0.7976], ["O", 0.3845, 0.8506, 0.8482], ["Ga", 0.3235, 0.3147, 0.146], ["Ga", 0.26, 0.7598, 0.1686], ["Ga", 0.9228, 0.8561, 0.4719], ["O", 0.1515, 0.8653, 0.1791], ["O", 0.4715, 0.0277, 0.9849], ["O", 0.6714, 0.2266, 0.064], ["O", 0.7249, 0.1316, 0.3254], ["O", 0.5748, 0.4419, 0.1258], ["Ga", 0.8817, 0.0892, 0.3048], ["Ga", 0.8823, 0.4963, 0.7399], ["O", 0.9695, 0.539, 0.6214], ["Ga", 0.0982, 0.4728, 0.5879], ["O", 0.0395, 0.4867, 0.2681], ["O", 0.8595, 0.458, 0.9273], ["O", 0.8597, 0.9327, 0.6896], ["O", 0.1095, 0.3162, 0.6292], ["O", 0.0854, 0.2466, 0.8699], ["O", 0.1165, 0.8882, 0.804], ["Ga", 0.147, 0.1376, 0.9705], ["O", 0.6534, 0.0554, 0.5617], ["O", 0.2144, 0.9343, 0.4068], ["O", 0.7645, 0.5788, 0.3026], ["Ga", 0.2679, 0.3011, 0.5678], ["Ga", 0.4678, 0.3242, 0.7288], ["O", 0.4489, 0.2358, 0.1066], ["O", 0.0313, 0.0743, 0.3014], ["Ga", 0.5299, 0.9419, 0.8691], ["O", 0.8813, 0.0193, 0.4631], ["O", 0.7903, 0.7809, 0.4783], ["O", 0.2419, 0.7231, 0.0186], ["O", 0.7524, 0.6517, 0.0501], ["Sr", 0.2217, 0.7305, 0.4674], ["Ga", 0.0995, 0.9355, 0.3003], ["Ga", 0.2863, 0.0277, 0.4995], ["O", 0.6638, 0.9167, 0.8079], ["Ga", 0.3825, 0.1543, 0.972], ["Ga", 0.6281, 0.5017, 0.8004], ["Ga", 0.7716, 0.3459, 0.0066], ["Ga", 0.9902, 0.3593, 0.9391], ["O", 0.9787, 0.6749, 0.0324], ["O", 0.3849, 0.5911, 0.5448], ["O", 0.442, 0.2761, 0.884], ["Sr", 0.1301, 0.5454, 0.0709], ["Ga", 0.8023, 0.0741, 0.5891], ["O", 0.2592, 0.07, 0.8891], ["O", 0.1895, 0.5896, 0.628], ["Ga", 0.5475, 0.3189, 0.0196], ["O", 0.2848, 0.9336, 0.6432], ["O", 0.4647, 0.5795, 0.2677], ["O", 0.0425, 0.3507, 0.0903], ["O", 0.4314, 0.2641, 0.5795], ["O", 0.0325, 0.8332, 0.5839], ["Ga", 0.4509, 0.5357, 0.1233], ["Sr", 0.2523, 0.3934, 0.8801], ["O", 0.44, 0.0266, 0.5149], ["O", 0.8776, 0.9747, 0.9383], ["O", 0.6557, 0.3718, 0.3509], ["Ga", 0.5061, 0.9198, 0.1044], ["O", 0.4771, 0.6426, 0.0079], ["O", 0.4931, 0.4808, 0.7313], ["Ga", 0.7583, 0.29, 0.6907], ["Sr", 0.0796, 0.6696, 0.7626], ["Sr", 0.5939, 0.9571, 0.3998], ["O", 0.1913, 0.4275, 0.4684], ["O", 0.053, 0.061, 0.0534], ["O", 0.0291, 0.0975, 0.6606], ["O", 0.0748, 0.483, 0.8814], ["O", 0.6122, 0.6132, 0.4959]]}, "run_times": ["r²SCAN and HSE06 on the channel's crystal in our DFT code (8 atoms): 8 s on 16 vCPUs (Intel Xeon).", "melt, quench and vibrations of the glass with PET-MAD, 6 runs (120 atoms): 3,420 to 3,560 s each on 4 vCPUs (AMD EPYC).", "r²SCAN relaxation of the glass in our DFT code, 6 runs (120 atoms): 211 to 1,237 s each on 16 vCPUs (AMD EPYC).", "levels of the glass in our DFT code, once with HSE06 and twice with dielectric-dependent PBE0, 6 runs (120 atoms): 498 to 1,607 s each on 16 vCPUs (AMD EPYC, Intel Xeon).", "melt and quench of the insulator on the channel with PET-MAD, 10 runs (288 atoms): 855 to 1,769 s each on 16 vCPUs (AMD EPYC, Intel Xeon).", "r²SCAN relaxation of the stack in our DFT code, 10 runs (384 atoms): 223 to 893 s each on 16 vCPUs (AMD EPYC, Intel Xeon)."]}